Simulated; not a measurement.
{"formula": "Ba4TeSe3", "space_group": "Pmmm", "property": "band gap under pressure", "method": {"name": "r²SCAN+rVV10, from cells of slightly less and more volume with the shape and atoms relaxed, at 0 K", "program": "dft", "known_error": "In our tests of r²SCAN on nine mostly stiff crystals without moments, the gap's dE/d ln V was on average 1.0 eV from the measured one and its dE/dP 7 meV per GPa, though a soft crystal's error per GPa can be many times that."}, "notes": ["The slopes leave out spin–orbit coupling, which can change them.", "The remaining notes are on the crystal's structure and ground state.", "The gap in r²SCAN+rVV10 is typically 20 to 30% too narrow, by our tests.", "With spin–orbit coupling a gap in r²SCAN+rVV10 is usually too narrow, so it needn't be nearer the real one than the gap without."], "structure": {"cell": {"a": 4.738, "b": 6.729, "c": 9.503}, "sites": [["Ba", "1a", 0, 0, 0], ["Ba", "1c", 0, 0, 0.5], ["Ba", "2t", 0.5, 0.5, 0.2625], ["Te", "1e", 0, 0.5, 0], ["Se", "1g", 0, 0.5, 0.5], ["Se", "2s", 0.5, 0, 0.253]], "relaxed_in": "r²SCAN+rVV10", "starting_structure": "a calculated one from the Open Quantum Materials Database"}, "values": {"gap_slope_with_pressure_meV_per_GPa": -49.3, "gap_slope_with_log_volume_eV": 1.88, "least_direct_gap_slope_with_log_volume_eV": 1.88, "hydrostatic_bulk_modulus_GPa": 38.1}, "ground_state": {"method": "r²SCAN+rVV10", "program": "dft", "energy_above_hull_meV_per_atom": 19, "band_gap_eV": 2.1, "band_gap_with_spin_orbit_eV": 1.92, "magnetic_order": "none"}, "notes_on_the_results": {"notes": ["With 2% less and more volume (steps of 0.02 in ln V), and the shape and atoms relaxed, the pressure changes by +0.80 and −0.73 GPa, which is a bulk modulus of 38.1 GPa. Each 1% of volume changes a by 0.33%, b by 0.34% and c by 0.33%.", "The r²SCAN+rVV10 gap changes by −39 meV when squeezed and by +36 meV when stretched, so dE/d ln V is 1.88 eV and dE/dP is −49.3 meV per GPa.", "The gap stays direct, so the least direct gap has nearly the same slope."]}, "run_times": {"this_property": ["r²SCAN+rVV10 relaxation in a fixed cell, 6 runs (8 atoms, 120 k-points): from 8 s (1 step) to 15 s (3 steps) on 16 vCPUs (AMD EPYC), summing to 63 s.", "r²SCAN+rVV10 single point with band energies, 3 runs (8 atoms, 36 k-points, bands at 50 k-points): 17 s each on 4 vCPUs (AMD EPYC), summing to 51 s.", "Together these used 20 vCPU-minutes."]}}